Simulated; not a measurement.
{"formula": "Mn4CrS8", "space_group": "R-3m", "property": "electric field gradients and quadrupole couplings", "method": {"name": "r²SCAN", "program": "dft", "known_error": "In our tests on 74 crystals, none a known magnet or with a U, 83 quadrupole couplings lay typically 10% from the measured ones, but small ones can be far off, and in four salts with nearly degenerate d orbitals Fe's Mössbauer splittings were mostly 1.6 to 3 times too large."}, "notes": ["The gradients are for atoms at rest. Vzz is the tensor's principal value of largest size. A coupling is the size of eQVzz/h, for the isotope's tabulated quadrupole moment Q (Stone, IAEA, INDC(NDS)-0833, 2021). A site's number counts its element's sites in the structure's order.", "The gradients are those of the magnetic state, whose order, uneven filling of the orbitals or slight distortion can give a site a gradient or an asymmetry that the structure's symmetry forbids. Where it makes a site's atoms differ, the largest is given. An NQR line leaves out the hyperfine field of that order, which would split it.", "The remaining notes are on the crystal's structure and ground state.", "Without a U, r²SCAN can turn an insulating sulfide or selenide with moments into a metal, as r²SCAN did GaV₄S₈ in our tests, though most such metals had no gap in HSE06 either.", "r²SCAN can give a metal moments that are too large, or that the real one lacks, and can choose the wrong order."], "caution": "Some of these results are doubtful; see the notes after them.", "structure": {"cell": {"a": 6.934, "c": 17.213}, "sites": [["Mn", "3a", 0, 0, 0], ["Mn", "9e", 0.5, 0, 0], ["Cr", "3b", 0, 0, 0.5], ["S", "6c", 0, 0, 0.2587], ["S", "18h", 0.1595, 0.8405, 0.5865]], "relaxed_in": "r²SCAN", "starting_structure": "a calculated one from the Alexandria database"}, "values": {"sites": {"Mn1": {"Vzz_1e21_V_per_m2": -0.71, "asymmetry": 0.0, "Vzz_axis": "along c", "isotope": "55Mn", "quadrupole_coupling_size_MHz": 5.68, "highest_NQR_line_MHz": 1.7}, "Mn2": {"Vzz_1e21_V_per_m2": -0.8, "asymmetry": 0.77, "Vzz_axis": "at 21° to its shortest bond (to S)", "isotope": "55Mn", "quadrupole_coupling_size_MHz": 6.41, "highest_NQR_line_MHz": 1.76}, "Cr": {"Vzz_1e21_V_per_m2": -0.43, "asymmetry": 0.0, "isotope": "53Cr", "quadrupole_coupling_size_MHz": 1.55, "highest_NQR_line_MHz": 0.774}, "S1": {"Vzz_1e21_V_per_m2": -2.17, "asymmetry": 0.0, "isotope": "33S", "quadrupole_coupling_size_MHz": 3.65, "highest_NQR_line_MHz": 1.82}, "S2": {"Vzz_1e21_V_per_m2": -1.06, "asymmetry": 0.24, "isotope": "33S", "quadrupole_coupling_size_MHz": 1.77, "highest_NQR_line_MHz": 0.894}}}, "ground_state": {"method": "r²SCAN", "program": "dft", "energy_above_hull_meV_per_atom": 48, "magnetic_order": "ferromagnetic"}, "notes_on_the_results": {"notes": ["At Mn2, a coarser mesh of k-points changes the gradient by 6%.", "By Löwdin's projections, Mn1's d orbitals hold 5.35 electrons, and dxy + dx²−y² − (dxz + dyz)/2 − dz² is 0.00, with z along the axis of Vzz; Mn2's d orbitals hold 5.35 electrons, and dxy + dx²−y² − (dxz + dyz)/2 − dz² is −0.01, with z along the axis of Vzz. These counts move charge from anions to cations, so they compare only between sites with like neighbours, and to about 0.03 electron. A positive imbalance makes Vzz more positive, but uneven p orbitals, which aren't counted, often outweigh it.", "At Cr, S1 and S2, a coarser mesh of k-points may change the gradient by up to a quarter, or by 0.04 × 10²¹ V/m² where it is small.", "The remaining notes are on the crystal's structure and ground state.", "The Mn ions lie on a symmetry axis and, by a rough count from the net moment, may have their d level partly filled, and no run started from a Jahn–Teller distortion that alternates from ion to ion. So r²SCAN could have missed a gap that needs such a distortion, or an order of the orbitals or charges."]}, "run_times": {"this_property": ["r²SCAN single point with electric field gradients, 2 runs (13 atoms, spin-polarised): 24 s (7×7×7 k-mesh) and 38 s (9×9×9 k-mesh) on 16 vCPUs (AMD EPYC).", "r²SCAN single point (13 atoms, 7×7×7 k-mesh, spin-polarised): 28 s on 16 vCPUs (AMD EPYC).", "Together these used 24 vCPU-minutes."]}}